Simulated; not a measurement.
{"formula": "TaNbMo", "space_group": "I4mm", "property": "Bader charges", "method": {"name": "r²SCAN, with Bader's analysis of the density", "program": "our DFT code", "known_error": "In our tests on over 100 crystals, our DFT code's and VASP's mean charges of an element differed by 0.01 e in the median, and by about 0.3 e at most, in perchlorates, where our DFT code's match a calculation with all the electrons."}, "notes": ["A Bader charge is not an oxidation state: in a salt it's usually smaller, and in an alloy it also counts how the atoms share the space.", "Our own script averages the atoms' charges, and gives any maximum of the density on a bond between two like atoms of a non-metal or metalloid to those atoms.", "Electrons between the atoms, as in an electride, count as an atom's unless the density has a maximum there.", "The values leave out spin–orbit coupling."], "values": {"mean_charges_e": {"Ta": 0.24, "Nb": 0.37, "Mo": -0.61}, "mean_basin_volumes_Å3": {"Ta": 17.2, "Nb": 16.0, "Mo": 18.1}}, "structure": {"cell": {"a": 3.227, "c": 9.855}, "sites": [["Ta", "2a", 0, 0, 0], ["Nb", "2a", 0, 0, 0.3193], ["Mo", "2a", 0, 0, 0.66]], "relaxed_in": "r²SCAN", "starting_structure": "a calculated one from the Alexandria database"}, "ground_state": {"method": "r²SCAN", "program": "our DFT code", "energy_above_hull_meV_per_atom": 6, "magnetic_order": "none"}, "run_times": {"this_property": ["Our DFT code, r²SCAN single point with Bader charges (3 atoms, 3,969 k-points): 19 s on 4 vCPUs (AMD EPYC)."]}}